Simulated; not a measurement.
{"formula": "SrIr2Ga9", "space_group": "P6/mmm", "property": "Bader charges", "method": {"name": "r²SCAN, with Bader's analysis of the density", "program": "our DFT code", "known_error": "In our tests on over 100 crystals, our DFT code's and VASP's mean charges of an element differed by 0.01 e in the median, and by about 0.3 e at most, in perchlorates, where our DFT code's match a calculation with all the electrons."}, "notes": ["Sites are numbered by element in the order of the structure's list, and are given only where an element's atoms differ by 0.05 e or more.", "A Bader charge is not an oxidation state: in a salt it's usually smaller, and in an alloy it also counts how the atoms share the space.", "Our own script averages the atoms' charges, and gives any maximum of the density on a bond between two like atoms of a non-metal or metalloid to those atoms.", "Electrons between the atoms, as in an electride, count as an atom's unless the density has a maximum there.", "The values leave out spin–orbit coupling."], "values": {"mean_charges_e": {"Sr": 1.42, "Ir": -1.46, "Ga": 0.17}, "charges_of_unlike_sites_e": {"Ga1": 0.45, "Ga2": 0.02}, "mean_basin_volumes_Å3": {"Sr": 20.8, "Ir": 21.5, "Ga": 17.9}}, "structure": {"cell": {"a": 8.127, "c": 3.931}, "sites": [["Sr", "1a", 0, 0, 0], ["Ir", "2c", "1/3", "2/3", 0], ["Ga", "3f", 0.5, 0, 0], ["Ga", "6m", 0.2033, 0.4066, 0.5]], "relaxed_in": "r²SCAN", "starting_structure": "a calculated one from the Alexandria database"}, "ground_state": {"method": "r²SCAN", "program": "our DFT code", "energy_above_hull_meV_per_atom": 35, "magnetic_order": "none"}, "run_times": {"this_property": ["Our DFT code, r²SCAN single point with Bader charges (12 atoms, 468 k-points): 64 s on 4 vCPUs (AMD EPYC)."]}}